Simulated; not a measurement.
{"step": "Ti(CH3)2* → Ti(CH3)* + CH3*", "face": "TiN(100)", "about": "Part of a network of reactions for the thermal atomic layer deposition of TiN on itself. The slab was cut from the crystal at rev-vdW-DF2's lattice (a = 4.230 Å), and is 6.4 Å thick, with its lowest 50% of atoms held and N and Ti outermost. In rev-vdW-DF2 it had the lowest surface energy of 6 endings with the film's own formula, of 6 low-index faces that aren't polar, each in its smallest cell. In rev-vdW-DF2's tests of this slab with Cl, CO and an adatom, a finer k-mesh than the energies' moved an energy of adsorption by up to 0.03 eV (1.4%), a wider cell (where the site was the same) by 0.010 eV (0.5%), and more held layers by 0.12 eV (6.2%), where the percentages are of those energies' mean size. Its low work function can bring the program's warning of density in the vacuum, but 7.5 Å more vacuum moved the energies of NH₃, NH₂ and Br by under 0.001 eV (0.1% of their binding). Vibrations are taken on a rigid slab, so by the reduced mass the stretch of a bond to one of its N, other than H's, can be a quarter or more too low.", "method": "Plane-wave PAW DFT in our DFT code. rev-vdW-DF2 made the structures and vibrations, from starts that learned potentials proposed, and r²SCAN+rVV10, optB88-vdW and RPBE are single points on those structures. optB88-vdW is close kin to rev-vdW-DF2, so their agreement shows little, and RPBE has no dispersion, so it binds large fragments too weakly. A star marks what is adsorbed. Each fragment is alone in its cell on a clean face, where a film that grows is crowded and rough. Energies are electronic, with no zero-point energy unless they say so. The slab is Ti48N48, with its lowest 48 atoms held, in a cell of 1.07 nm² by 22.5 Å, with a dipole correction. Its k-mesh is 2×2 shifted for structures and 3×3 for energies, which are extrapolated from a Gaussian smearing of 0.2 eV. Each energy had a search for lower electronic states. rev-vdW-DF2's also tested for a magnet, and the other methods have spin only where it found one. Wavenumbers are with the slab held still, so by the reduced mass the stretch of a bond to one of its atoms is too low, by up to about half where that atom is much the lighter. Reactants and products are each at their lowest found, and apart, from runs that aren't among those timed here. Atoms count as bonded within 1.22 times the sum of their covalent radii plus 0.1 Å, and hollows of different stacking aren't told apart.", "search": "The learned potential PET-MAD began 18 scans and 40 guesses with the bonds half made, and refined the lowest, which it also tried at 24 other places. Another learned potential climbed from 32 copies of the lowest tops. DFT tried 3 of the lowest paths, and a lower one may exist. Moves between sites and conformers are taken to be faster than the step. One calculator jumped between all these structures, which is the likely cause of any warning on its trajectory's energy.", "known_errors": ["Against 15 barriers of small molecules on Ru, Rh, Ir and NiAl, derived from measurements (three are those of functionals that match molecular beams, one of them RPBE), the mean absolute error was 0.41 eV (46% of the mean size) in rev-vdW-DF2, 0.50 (55%) in r²SCAN+rVV10, 0.35 (39%) in optB88-vdW and 0.16 (18%) in RPBE. On average rev-vdW-DF2 put the 7 from the gas 0.56 eV (77%) too low, the 5 splittings on the surface 0.29 eV (31%) too low and the 3 recombinations 0.28 eV (22%) too high. In rev-vdW-DF2, 29 differences between them of over 0.2 eV (0.87 on average) were 58% off, and 86% had the right sign. So rev-vdW-DF2 missed our pass mark (0.2 eV and 25%, with differences under 50% off and 85% right in sign). RPBE met it. Trends between faces are barely tested. No measured case had a halogen, a precursor or a large ligand, or was on Mo or a silicide.", "In all 26 whole reactions that were checked against tabulated enthalpies (of metal halides, carbonyls and RuO₄), all four methods put the way from the gaseous precursor to the film too far uphill, by a mean 1.6 to 1.9 eV a molecule (47% to 57% of the mean size). Their spread doesn't show this error, and how it's shared among the steps is unknown.", "A random 162 steps were searched again on PET-MAD alone, about three times as hard and from another seed. In rev-vdW-DF2 its top was over 0.1 eV lower (about 14% of a typical barrier) in 24, and that much higher in 11. Only 10 of the lower ones were converged saddles that lead to the products, and those were at most 0.5 eV lower.", "As a test of the program alone, VASP made r²SCAN+rVV10 single points on the same structures for 1099 steps of smaller fragments without spin. Its barriers differed from our DFT code's by a mean 0.004 eV (0.6% of their mean size), and by at most 0.03."], "outcome": "The top is a saddle that was converged on DFT's forces, with a negative curvature along its mode. DFT relaxations from its two sides gave the structures before and after it. Those could stop at 0.05 eV/Å, so either may be a shelf and no true minimum.", "top_above_the_reactants_eV": {"rev-vdW-DF2": 1.59, "r²SCAN+rVV10": 1.66, "optB88-vdW": 1.53, "RPBE": 1.23, "range": "0.43 eV, 29% of their mean size (0.13 eV without RPBE)"}, "reaction_energy_eV": {"rev-vdW-DF2": 1.41, "r²SCAN+rVV10": 1.36, "optB88-vdW": 1.35, "RPBE": 1.23, "range": "0.18 eV, 13% of their mean size (0.06 eV without RPBE)", "signs": "agree"}, "rates": {"about": "By transition-state theory, at kT/h over the highest in free energy of the top and the two sides, with no tunnelling, diffusion or count of equivalent paths. Where two fragments meet, a constant is per site, and is to be multiplied by both coverages. The adsorbate's atoms vibrate harmonically on a rigid slab, with imaginary modes and those under 50 cm⁻¹ raised to that, which understates the entropy of what is loosely bound.", "°C": [200, 300, 400], "forward": {"rev-vdW-DF2_zero_point_change_to_the_top_eV": -0.05, "rev-vdW-DF2_prefactor_over_the_top_at_300_°C_per_s": "5.1e+14", "log10_rate_constant_per_s": {"rev-vdW-DF2": [-1.9, 1.1, 3.2], "r²SCAN+rVV10": [-2.6, 0.5, 2.7], "optB88-vdW": [-1.2, 1.7, 3.7], "RPBE": [1.1, 3.5, 5.2], "range": [3.7, 3.0, 2.5], "range_without_RPBE": [1.4, 1.2, 1.0]}}, "backward": {"rev-vdW-DF2_zero_point_change_to_the_top_eV": -0.04, "rev-vdW-DF2_prefactor_over_the_top_at_300_°C_per_s": "3.7e+13", "log10_rate_constant_per_s": {"rev-vdW-DF2": [12.0, 12.3, 12.5], "r²SCAN+rVV10": [10.7, 11.3, 11.7], "optB88-vdW": [12.0, 12.3, 12.6], "RPBE": [13.0, 13.1, 13.1], "range": [2.3, 1.8, 1.4], "range_without_RPBE": [1.3, 1.0, 0.9]}}}, "in_rev-vdW-DF2": {"apart": {"Ti(CH3)2*": "Ti to 1 N and 4 Ti; C to 1 Ti (×2)", "Ti(CH3)*": "Ti to 1 N and 4 Ti; C to 1 Ti", "CH3*": "C to 1 Ti"}, "along_the_path": {"before": {"eV_against_the_top_on_the_structures_mesh": -1.61, "parting_Ti1–C6_Å": 2.11, "bonded": "Ti to 1 N and 4 Ti; C to 1 Ti (×2)"}, "top": {"eV_against_the_top_on_the_structures_mesh": 0.0, "parting_Ti1–C6_Å": 2.88, "bonded": "Ti to 2 N and 2 Ti; C to 1 Ti"}, "after": {"eV_against_the_top_on_the_structures_mesh": -0.02, "parting_Ti1–C6_Å": 3.32, "bonded": "Ti to 2 N and 2 Ti; C to 1 Ti"}}, "at_the_top": {"bonds_to_the_slab_Å": {"Ti1–N(s)": [2.08, 2.17], "Ti1–Ti(s)": [2.49, 2.54], "C6–Ti(s)": [2.23]}, "own_bonds_Å": {"Ti1–C2": 2.12, "C2–H3": 1.1, "C2–H4": 1.11, "C2–H5": 1.11, "C6–H7": 1.11, "C6–H8": 1.1, "C6–H9": 1.11}, "bader_charge_e": 0.14, "bader_charges_e": {"Ti1": 1.28, "C2": -0.51, "H3": -0.01, "H4": -0.03, "H5": -0.03, "C6": -0.46, "H7": -0.01, "H8": -0.03, "H9": -0.07}, "work_function_eV": {"clean": 3.17, "with_it": 4.01}, "d_band_centre_of_the_bonded_atoms_when_clean_eV": 0.79, "largest_move_of_a_slab_atom_Å": 0.28, "wavenumbers_cm-1": "123i 38 51 63 100 124 162 213 228 321 344 366 402 505 535 1079 1117 1359 1368 1382 1394 2845 2867 2924 2938 2960 2996", "structure_Å": "Ti1 0.00 0.00 1.67; C2 0.29 -0.52 3.71; H3 -0.52 -0.32 4.42; H4 0.54 -1.60 3.78; H5 1.18 0.05 4.05; C6 -1.40 2.43 2.33; H7 -2.08 3.22 2.71; H8 -0.41 2.63 2.79; H9 -1.79 1.50 2.77; Ti(s) 1.12 1.24 -0.18; Ti(s) -0.80 -1.58 -0.15; N(s) -1.10 0.61 0.01; N(s) 1.28 -0.92 0.18; Ti(s) -1.51 2.71 0.12"}}, "run_times": ["a search for a fragment's poses with the learned potential PET-MAD (105 atoms): 578 s on 16 vCPUs (Intel Xeon).", "a search for a step's saddles with the learned potential PET-MAD (105 atoms): 1,678 s on 16 vCPUs (AMD EPYC).", "rev-vdW-DF2 search for a saddle and its ends in our DFT code, with the learned potential PET-MAD choosing the steps, 2 runs (105 atoms): 494 to 526 s each on 16 vCPUs (AMD EPYC).", "rev-vdW-DF2 relaxation of a slab in our DFT code (96 atoms): 72 s on 16 vCPUs (Intel Xeon).", "rev-vdW-DF2 single point on a slab in our DFT code, with a search for lower electronic states, 3 runs (96 to 105 atoms): 50 to 795 s each on 16 vCPUs (AMD EPYC, Intel Xeon).", "r²SCAN+rVV10 single point on a slab in our DFT code, with a search for lower electronic states, 2 runs (96 to 105 atoms): 131 to 178 s each on 16 vCPUs (AMD EPYC).", "optB88-vdW single point on a slab in our DFT code, with a search for lower electronic states, 2 runs (96 to 105 atoms): 105 to 172 s each on 16 vCPUs (Intel Xeon).", "RPBE single point on a slab in our DFT code, with a search for lower electronic states, 2 runs (96 to 105 atoms): 47 to 51 s each on 16 vCPUs (AMD EPYC, Intel Xeon).", "searches for saddles and their ends with a learned potential, and not DFT (105 atoms): 18 s on one shared H100.", "rev-vdW-DF2 force constants of an adsorbate by finite differences in our DFT code, 2 runs (105 atoms): 327 to 385 s each on 16 vCPUs (AMD EPYC)."]}